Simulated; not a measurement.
{"formula": "Zr2Fe12P7", "space_group": "P-6", "property": "magnetocrystalline anisotropy and orbital moments", "method": {"name": "r²SCAN with spin–orbit coupling, in the projected form, by second variation, summed by tetrahedra, without the spins' canting", "program": "dft", "known_error": "On 20 ferromagnetic metals in our tests, given their measured structures and orders, it had the measured easy direction for 16 and the anisotropy constant within a factor of two for 10, but another order can reverse its sign. r²SCAN has no unique form for spins that can tilt. On 60 random magnets with small cells, in the DFT code but with smearing, older PAW data and coarser k-meshes, the spin–orbit part in its multicollinear form, which we trust less, differed from the projected form's by a median of 21%, and had the other sign for 6."}, "notes": ["The anisotropy is for 0 K, and includes the dipolar energy. We haven't tested the orbital moments against measurements.", "The remaining notes are on the crystal's structure and ground state.", "r²SCAN puts the magnetic metals Cr, Fe and Co too low in energy beside many of their compounds, so one that has been made can seem unstable, most of all where that element is among its competing phases.", "r²SCAN can give a metal moments that are too large, or that the real one lacks, and can choose the wrong order."], "caution": "The crystal's structure or ground state is in some doubt; see the notes after the results.", "values": {"anisotropy_constant_MJ_per_m3": 0.052, "anisotropy_energy_meV_per_magnetic_atom": 0.0089, "easy_axis": "c", "hard_axis": "[0.12 1 0]", "direction_is_clear_of_the_k_point_error": true, "orbital_moments_μB": {"spins along c": {"Fe1": 0.031, "Fe2": 0.037, "Fe3": 0.001, "Fe4": 0.047}, "spins along [1 0.41 0]": {"Fe1": 0.034, "Fe2": 0.034, "Fe3": 0.004, "Fe4": 0.049}}}, "structure": {"cell": {"a": 8.845, "c": 3.637}, "sites": [["Zr", "1a", 0, 0, 0], ["Zr", "1d", "1/3", "2/3", 0.5], ["Fe", "3j", 0.0919, 0.3937, 0], ["Fe", "3j", 0.3859, 0.2105, 0], ["Fe", "3k", 0.052, 0.7687, 0.5], ["Fe", "3k", 0.5472, 0.1178, 0.5], ["P", "1e", "2/3", "1/3", 0], ["P", "3j", 0.0845, 0.6385, 0], ["P", "3k", 0.2574, 0.0431, 0.5]], "relaxed_in": "r²SCAN", "starting_structure": "a measured one from the Crystallography Open Database"}, "ground_state": {"method": "r²SCAN", "program": "dft", "energy_above_hull_meV_per_atom": 9, "magnetic_order": "antiferromagnetic", "kind_of_order_is_decided_in_this_method": false}, "notes_on_the_results": {"notes": ["In the calculated order, spins are parallel out to 2.39 Å, and opposed in all of the Fe2–Fe4 pairs at 2.66 Å and in all at 2.68 Å. An element's sites are numbered as they come in the structure. The real crystal's pattern can be another.", "Spin–orbit coupling is added to the collinear state by second variation. In r²SCAN the spin moments within atomic spheres are Fe1 ±1.34 and ±1.11; Fe2 ±1.41 and ±1.37; Fe3 ±0.12 and ±0.04; Fe4 ±2.38 and ±2.34; P2 0.00 μB.", "The easiest direction is c. Spins along [1 0.41 0] cost 0.0089 meV per magnetic atom more, and along [0.12 1 0], the hardest, 0.0242. The barrier between the first two is K = 0.052 MJ/m³, to within about 0.009 from the k-points and how they are summed. The order has less symmetry than the crystal, and this is for the domain whose spins are reversed by the shortest step along [110] and kept by that along a.", "In meV per magnetic atom, the energy along [1 0.41 0] less that along c is made of +0.0137 from spin–orbit coupling in second variation with smearing, +0.0032 from removing the smearing and −0.0080 from the dipolar fields between the atoms (without a sample's shape). Half the change in each element's spin–orbit energy is Zr −0.0001, Fe +0.0162, P −0.0017. That splits what two elements cause together equally between them, and would add up to the first part if second order were exact.", "Orbital moments are means over a site's atoms, projected on orthogonalised (Löwdin) atomic orbitals, in second variation, and positive where parallel to the atom's spin.", "The dipolar part is summed over the spin density of the run without spin–orbit coupling. It leaves out each atom's field on itself, taking an atom to be all the points that lie nearest to it. With touching spheres as the atoms, it would be −0.0071 meV per magnetic atom, in place of −0.0080.", "In its projected form, r²SCAN sees the spin density only along the direction that is being tested, so a tilt of the spins away from that direction has no exchange field. Symmetry lets the spins cant when they lie along some of these directions. The projected form leaves out the energy of that canting, which can exceed the whole anisotropy, and reverse its sign.", "The finest k-mesh has 960 points. The directions' energies are summed on it by tetrahedra, which have no smearing but converge more slowly with the k-mesh. The density, the spin and orbital moments and the elements' shares have a Gaussian smearing of 0.1 eV. The PAW data and the cutoff, of 561 eV, are the defaults of the DFT code.", "The remaining notes are on the crystal's structure and ground state.", "The magnetic order is undecided, since the lowest states are too close to rank with confidence."]}, "run_times": {"this_property": ["r²SCAN single point (42 atoms, 120 k-points, spin-polarised): 1.8 min on 60 vCPUs (Intel Xeon).", "NumPy and SciPy, dipolar sum over the spin density: 17 s on 60 vCPUs (Intel Xeon).", "r²SCAN single point with force-theorem magnetic anisotropy, continued from the converged state (42 atoms, 120 k-points, 960-point k-mesh for the non-self-consistent bands, spin-polarised): 30 min on 60 vCPUs (Intel Xeon).", "Together these used 32 vCPU-hours."]}}